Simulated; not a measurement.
{"series": "SiBrCH3* → CH3* + SiBr*, on the clean faces of conductors", "what_changes": "the face", "about": "These values are gathered from the members' own records, and the series may have further members that aren't given here. A pair of members is compared in the methods that have both. The methods disagree on it if two put it in opposite orders, each by more than any stated margin, and it's otherwise too close to tell if one is within that margin. Signs are counted likewise. A percentage is null where the mean size is within the margin. Agreement between methods doesn't show that they're right.", "quantities": [{"quantity": "the reaction's energy, in eV", "methods_and_checks": ["Plane-wave PAW DFT. rev-vdW-DF2 made the structures and vibrations, from starts that learned potentials proposed, and r²SCAN+rVV10, optB88-vdW and RPBE are single points on those structures. optB88-vdW is close kin to rev-vdW-DF2, so their agreement shows little, and RPBE has no dispersion, so it binds large fragments too weakly. A star marks what is adsorbed. Each fragment is alone in its cell on a clean face, where a film that grows is crowded and rough. Energies are electronic, with no zero-point energy unless they say so. Against 9 binding energies of H, O and small molecules on Ru, Rh and Ir, derived from measurements, the mean absolute error was 0.33 eV (29% of the mean size) in rev-vdW-DF2, 0.49 (43%) in r²SCAN+rVV10, 0.33 (29%) in optB88-vdW and 0.29 (25%) in RPBE. In rev-vdW-DF2, all of them were too strong. RPBE's error is mostly that of NH₃ and two alkanes, which it binds too weakly or not at all. In rev-vdW-DF2, 7 differences between them of over 0.2 eV (0.61 on average) were 25% off, and 100% had the right sign. So rev-vdW-DF2 missed our pass mark (0.2 eV and 25%, with differences under 50% off and 85% right in sign). Trends between faces are barely tested. No measured case had a halogen, a precursor or a large ligand, or was on Mo or a compound."], "members": [{"member": "C49-TiSi₂(021)", "rev-vdW-DF2": -0.45, "r²SCAN+rVV10": -0.49, "optB88-vdW": -0.34, "RPBE": -0.33}, {"member": "C54-TiSi₂(111)", "rev-vdW-DF2": 0.39, "r²SCAN+rVV10": 0.45, "optB88-vdW": 0.51, "RPBE": 0.51}, {"member": "C54-TiSi₂(131)", "rev-vdW-DF2": 0.5, "r²SCAN+rVV10": 0.59, "optB88-vdW": 0.5, "RPBE": 0.69}, {"member": "HfSi(210)", "rev-vdW-DF2": 0.74, "r²SCAN+rVV10": 0.86, "optB88-vdW": 0.79, "RPBE": 1.03}, {"member": "Mo(110)", "rev-vdW-DF2": -0.82, "r²SCAN+rVV10": -0.91, "optB88-vdW": -0.76, "RPBE": -0.74}, {"member": "Mo₃Si(110)", "rev-vdW-DF2": 0.31, "r²SCAN+rVV10": 0.29, "optB88-vdW": 0.33, "RPBE": 0.14}, {"member": "Mo₅Si₃(110)", "rev-vdW-DF2": 0.29, "r²SCAN+rVV10": 0.27, "optB88-vdW": 0.36, "RPBE": 0.38}, {"member": "NbSi₂(10-12)", "rev-vdW-DF2": -0.56, "r²SCAN+rVV10": -0.59, "optB88-vdW": -0.45, "RPBE": -0.43}, {"member": "TaSi₂(10-12)", "rev-vdW-DF2": -0.37, "r²SCAN+rVV10": -0.44, "optB88-vdW": -0.23, "RPBE": -0.17}, {"member": "TiSi(210)", "rev-vdW-DF2": 0.64, "r²SCAN+rVV10": 0.79, "optB88-vdW": 0.7, "RPBE": 0.93}, {"member": "W(110)", "rev-vdW-DF2": -3.31, "r²SCAN+rVV10": -3.86, "optB88-vdW": -3.1, "RPBE": -3.39}, {"member": "ZrSi₂(021)", "rev-vdW-DF2": -0.56, "r²SCAN+rVV10": -0.61, "optB88-vdW": -0.46, "RPBE": -0.52}, {"member": "hexagonal MoSi₂(10-11)", "rev-vdW-DF2": -0.17, "r²SCAN+rVV10": -0.25, "optB88-vdW": -0.06, "RPBE": -0.25}, {"member": "tetragonal MoSi₂(110)", "rev-vdW-DF2": 0.3, "r²SCAN+rVV10": 0.35, "optB88-vdW": 0.32, "RPBE": 0.48}, {"member": "tetragonal MoSi₂(112)", "note": "SiBr* moves distant atoms of the slab by up to 0.43 Å, so its energy may include a change of the face itself.", "rev-vdW-DF2": -0.13, "r²SCAN+rVV10": -0.17, "optB88-vdW": -0.04, "RPBE": -0.24}, {"member": "tetragonal WSi₂(112)", "rev-vdW-DF2": -0.14, "r²SCAN+rVV10": -0.18, "optB88-vdW": -0.13, "RPBE": -0.27}], "agreement": {"margin": 0.05, "all methods but RPBE": {"on_each_member's_sign": {"agree": 15, "disagree": 0, "too_close_to_tell": 1}, "on_each_pair's_order": {"agree": 111, "disagree": 1, "too_close_to_tell": 8}}, "all methods": {"on_each_member's_sign": {"agree": 15, "disagree": 0, "too_close_to_tell": 1}, "on_each_pair's_order": {"agree": 107, "disagree": 4, "too_close_to_tell": 9}}, "r²SCAN+rVV10 against rev-vdW-DF2": {"on_each_member's_sign": {"agree": 16, "disagree": 0}, "on_each_pair's_order": {"agree": 112, "disagree": 0, "too_close_to_tell": 8}, "mean_difference": -0.035, "mean_absolute_difference_as_percent_of_the_mean_size": 15.5, "mean_absolute_difference_in_changes_between_members_as_percent_of_their_mean_size": 15.6}, "optB88-vdW against rev-vdW-DF2": {"on_each_member's_sign": {"agree": 15, "disagree": 0, "too_close_to_tell": 1}, "on_each_pair's_order": {"agree": 112, "disagree": 0, "too_close_to_tell": 8}, "mean_difference": 0.08, "mean_absolute_difference_as_percent_of_the_mean_size": 13.2, "mean_absolute_difference_in_changes_between_members_as_percent_of_their_mean_size": 6.9}, "RPBE against rev-vdW-DF2": {"on_each_member's_sign": {"agree": 16, "disagree": 0}, "on_each_pair's_order": {"agree": 109, "disagree": 3, "too_close_to_tell": 8}, "mean_difference": 0.0725, "mean_absolute_difference_as_percent_of_the_mean_size": 23.8, "mean_absolute_difference_in_changes_between_members_as_percent_of_their_mean_size": 18.7}}}, {"quantity": "the barrier, as the rise from the reactants to the highest of them, the top and the products, in eV", "methods_and_checks": ["Plane-wave PAW DFT. rev-vdW-DF2 made the structures and vibrations, from starts that learned potentials proposed, and r²SCAN+rVV10, optB88-vdW and RPBE are single points on those structures. optB88-vdW is close kin to rev-vdW-DF2, so their agreement shows little, and RPBE has no dispersion, so it binds large fragments too weakly. A star marks what is adsorbed. Each fragment is alone in its cell on a clean face, where a film that grows is crowded and rough. Energies are electronic, with no zero-point energy unless they say so. Against 15 barriers of small molecules on Ru, Rh, Ir and NiAl, derived from measurements (three are those of functionals that match molecular beams, one of them RPBE), the mean absolute error was 0.41 eV (46% of the mean size) in rev-vdW-DF2, 0.50 (55%) in r²SCAN+rVV10, 0.35 (39%) in optB88-vdW and 0.16 (18%) in RPBE. On average rev-vdW-DF2 put the 7 from the gas 0.56 eV (77%) too low, the 5 splittings on the surface 0.29 eV (31%) too low and the 3 recombinations 0.28 eV (22%) too high. In rev-vdW-DF2, 29 differences between them of over 0.2 eV (0.87 on average) were 58% off, and 86% had the right sign. So rev-vdW-DF2 missed our pass mark (0.2 eV and 25%, with differences under 50% off and 85% right in sign). RPBE met it. Trends between faces are barely tested. No measured case had a halogen, a precursor or a large ligand, or was on Mo or a silicide."], "members": [{"member": "C49-TiSi₂(021)", "r²SCAN+rVV10": 1.33, "optB88-vdW": 1.37, "RPBE": 1.38}, {"member": "C54-TiSi₂(111)", "note": "The minimum just after the top lies 0.69 eV below the products apart, so the way back from there is that much higher.", "rev-vdW-DF2": 1.35, "r²SCAN+rVV10": 1.52, "optB88-vdW": 1.36, "RPBE": 1.39}, {"member": "C54-TiSi₂(131)", "note": "On a rigid slab the saddle has no imaginary mode, so its lowest one is left out of the rates. ", "rev-vdW-DF2": 1.28, "r²SCAN+rVV10": 1.28, "optB88-vdW": 1.28, "RPBE": 1.2}, {"member": "HfSi(210)", "rev-vdW-DF2": 1.37, "r²SCAN+rVV10": 1.42, "optB88-vdW": 1.35, "RPBE": 1.33}, {"member": "Mo(110)", "rev-vdW-DF2": 0.35, "r²SCAN+rVV10": 0.36, "optB88-vdW": 0.39, "RPBE": 0.41}, {"member": "Mo₃Si(110)", "rev-vdW-DF2": 1.31, "r²SCAN+rVV10": 1.35, "optB88-vdW": 1.35, "RPBE": 1.32}, {"member": "Mo₅Si₃(110)", "rev-vdW-DF2": 1.58, "r²SCAN+rVV10": 1.67, "optB88-vdW": 1.65, "RPBE": 1.66}, {"member": "NbSi₂(10-12)", "r²SCAN+rVV10": 1.16, "optB88-vdW": 1.21, "RPBE": 1.13}, {"member": "TaSi₂(10-12)", "r²SCAN+rVV10": 1.37, "optB88-vdW": 1.34, "RPBE": 1.39}, {"member": "TiSi(210)", "rev-vdW-DF2": 1.22, "r²SCAN+rVV10": 1.42, "optB88-vdW": 1.2, "RPBE": 1.44}, {"member": "W(110)", "note": "On the lowest proposed path DFT couldn't converge this step's saddle, so the barrier is only an estimate, which may be too high or too low. ", "rev-vdW-DF2": 0.2, "r²SCAN+rVV10": 0.21, "optB88-vdW": 0.19, "RPBE": 0.13}, {"member": "ZrSi₂(021)", "rev-vdW-DF2": 1.36, "r²SCAN+rVV10": 1.46, "optB88-vdW": 1.41, "RPBE": 1.4}, {"member": "hexagonal MoSi₂(10-11)", "rev-vdW-DF2": 1.18, "r²SCAN+rVV10": 1.19, "optB88-vdW": 1.25, "RPBE": 1.19}, {"member": "tetragonal MoSi₂(112)", "note": "SiBr* moves distant atoms of the slab by up to 0.43 Å, so its energy may include a change of the face itself. The top moves an atom of the slab by 0.85 Å, so it doesn't simply lie on the face as that was cut.", "rev-vdW-DF2": 1.18, "r²SCAN+rVV10": 1.22, "optB88-vdW": 1.31}, {"member": "tetragonal WSi₂(112)", "rev-vdW-DF2": 1.31, "r²SCAN+rVV10": 1.37, "optB88-vdW": 1.44, "RPBE": 1.39}]}]}